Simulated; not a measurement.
{"formula": "CaAg6Ga6", "space_group": "Immm", "property": "Bader charges", "method": {"name": "r²SCAN, with Bader's analysis of the density", "program": "our DFT code", "known_error": "In our tests on over 100 crystals, our DFT code's and VASP's mean charges of an element differed by 0.01 e in the median, and by about 0.3 e at most, in perchlorates, where our DFT code's match a calculation with all the electrons."}, "notes": ["Sites are numbered by element in the order of the structure's list, and are given only where an element's atoms differ by 0.05 e or more.", "A Bader charge is not an oxidation state: in a salt it's usually smaller, and in an alloy it also counts how the atoms share the space.", "Our own script averages the atoms' charges, and gives any maximum of the density on a bond between two like atoms of a non-metal or metalloid to those atoms.", "Electrons between the atoms, as in an electride, count as an atom's unless the density has a maximum there."], "structure": {"cell": {"a": 5.262, "b": 9.284, "c": 9.482}, "sites": [["Ca", "2a", 0, 0, 0], ["Ag", "4g", 0, 0.3476, 0], ["Ag", "4i", 0, 0, 0.3506], ["Ag", "4j", 0.5, 0, 0.2155], ["Ga", "4h", 0, 0.2875, 0.5], ["Ga", "8k", 0.25, 0.25, 0.25]], "relaxed_in": "r²SCAN", "starting_structure": "a calculated one from the Alexandria database"}, "values": {"mean_charges_e": {"Ca": 1.41, "Ag": -0.24, "Ga": 0.0}, "charges_of_unlike_sites_e": {"Ag1": -0.19, "Ag2": -0.17, "Ag3": -0.36, "Ga1": -0.09, "Ga2": 0.05}, "mean_basin_volumes_Å3": {"Ca": 14.3, "Ag": 19.5, "Ga": 16.7}}, "ground_state": {"method": "r²SCAN", "program": "our DFT code", "energy_above_hull_meV_per_atom": 80, "magnetic_order": "none"}, "run_times": {"this_property": ["Our DFT code, r²SCAN single point with Bader charges (13 atoms, 384 k-points): 15 s on 16 vCPUs (Intel Xeon)."]}}